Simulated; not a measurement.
{"formula": "TeO2", "space_group": "P4_12_12", "property": "point defect", "of": {"defect": "interstitial Te"}, "method": {"name": "r²SCAN supercell at one k-point, searched from several starting structures in PBEsol, corrected for its size, and set against HSE06's band edges", "program": "VASP 6.6.1, with our DFT code for the band edges and the permittivity, and pydefect 0.10.1 for the correction", "known_error": "This sort of defect wasn't checked systematically, but donors' levels deeper than 0.1 eV were 0.4 eV from measured ones on average, and anion vacancies' 0.6 eV; formation energies were 0.5 eV off for Schottky and Frenkel pairs, nearly all in halides, and a like calculation of neutral oxygen vacancies was 0.8 eV off."}, "notes": ["Charges from +4 to −2 were calculated, in a supercell of 48 atoms whose images lie 9.7 Å apart. There, at one mean-value k-point, away from Γ, VASP relaxed 31 defect structures with PBEsol, and then, with r²SCAN, the best at each charge that the defect held. A relaxation stops, often at its first step in the second functional, once it is predicted to gain under 4 meV more in the first or 8 meV in the second, and that gain is counted. One that runs out of steps may have up to 50 meV left. The size correction (after Kumagai and Oba) uses a static permittivity of 20 to 24 by axis.", "The band edges are HSE06's, by our DFT code, 4.2 eV apart. Aligned by the mean electrostatic potential, HSE06's valence-band top lies 0.50 eV below r²SCAN's, and its conduction-band bottom 0.25 eV above r²SCAN's, whose gap is 3.41 eV with the supercell's settings. These values leave out spin–orbit coupling, which narrows the ground state's gap by 0.09 eV. Unless it is said below, a deep level stays put while those edges move, so its depth changes by that edge's shift.", "Each charge's spin was chosen in PBEsol, at a k-point that splits degenerate levels, so a higher one may be the true one. Only the nearest neighbours are listed, so longer bonds may be left out.", "The remaining notes are on the crystal's structure and ground state.", "The gap in r²SCAN is typically 20 to 30% too narrow, by our tests."], "caution": "Some of these results are doubtful; see the notes after them.", "values": {"stable_charges": null, "transition_levels": null, "formation_energy_with_fermi_level_at_valence_band_top_eV": null, "formation_energy_with_fermi_level_in_mid_gap_eV": null}, "structure": {"cell": {"a": 4.845, "c": 7.704}, "sites": [["Te", "4a", 0.0299, 0.0299, 0], ["O", "8b", 0.1388, 0.262, 0.184]], "relaxed_in": "r²SCAN", "starting_structure": "a measured one from the Crystallography Open Database"}, "ground_state": {"method": "r²SCAN", "program": "our DFT code", "energy_above_hull_meV_per_atom": 0, "magnetic_order": "none"}, "notes_on_the_results": {"notes": ["The defect's levels aren't settled, since at a charge of −2 the whole cell rearranged. Started from the same rearrangement, the perfect supercell gains nothing that matters in PBEsol, so the rearrangement is the defect's own, and reaches too far for this cell.", "The study goes on without counting those runs of the defect, so none of the numbers below is settled. As the Fermi level rises through the gap, the defect's charge goes from +4 to +2, then 0, then −2. (+4/+2) lies 1.69 eV above the valence-band top and 2.47 eV below the conduction-band bottom. It takes more than one electron at once (negative U), and there the charge +3 lies 0.60 eV higher. (+2/0) lies 2.67 eV above the valence-band top and 1.48 eV below the conduction-band bottom. It takes more than one electron at once (negative U), and there the charge +1 lies 0.42 eV higher. (0/−2) lies 3.14 eV above the valence-band top and 1.02 eV below the conduction-band bottom. It takes more than one electron at once (negative U), and there the charge −1 lies 0.37 eV higher.", "At a charge of +4, it has 3 O at 1.90 to 1.98 Å, and one Te atom has moved 0.8 Å away from it. At a charge of +2, it has 3 O at 1.89 to 2.25 Å, and one Te atom has moved 1.5 Å away from it. At a charge of 0, it has 2 O at 2.02 to 2.34 Å, and one Te atom has moved 1.2 Å away from it. At a charge of −2, it has 2 O at 2.06 to 2.21 Å, and one Te atom has moved 1.2 Å away from it.", "Formation energy, not settled: 3.26 eV with the Fermi level in mid-gap (−4.27 eV at the valence-band top and 2.41 eV at the conduction-band bottom), under the conditions of growth that favour the defect most, with a chemical potential, counted from the element at 0 K, of 0.00 eV for Te, in equilibrium with elemental Te. Under the conditions that favour it least, it costs 0.97 eV more. Where the energy is below zero, the defect would form until it had moved the Fermi level.", "At a charge of 0 the defect can capture a hole from the valence-band top, which frees 2.25 eV. Its luminescence isn't settled, since its levels aren't, so these numbers are only for information. The atoms then rearrange, by 42.6 amu^½ Å in mass-weighted distance, and give 0.98 eV to phonons, so the emission peaks at 1.27 eV. Of that relaxation, 0.37 eV is the correction for the cell's size, mostly for the ions' polarisation beyond it. The motion and its forces are only those within the cell. An atom moves by 1.5 Å or more, so that distance is too long if a like site lies nearer. By the forces that set off that motion, the phonons' mean energy is 33 meV, and so the Huang–Rhys factor is 30. That makes the band 0.42 eV wide at half its height in the cold, and 0.56 eV at 300 K. The two states' parabolas cross 0.41 eV up, which is the classical barrier to capture without light. Any error in HSE06's gap passes into these energies. This capture is at the level (+1/0), 2.25 eV above the valence-band top and 1.91 eV below the conduction-band bottom. That isn't among the levels above, since the state at a charge of +1 misses being stable by 0.42 eV where it comes nearest. In that state, with one unpaired electron and 54% of the atoms' spin on three Te and one O, it has 3 O at 1.92 to 2.30 Å, and one Te atom has moved 1.5 Å away from it.", "At a charge of +4, 0 and −2 at least one starting structure didn't settle, or rearranged the whole cell, and is left out.", "These further numbers aren't settled. Another state at a charge of −2 isn't counted, since the whole cell rearranged. If it is counted, then by r²SCAN's own states, at +4, +3, +2, +1, 0, −1 and −2, (0/−2) lies 1.41 eV below the conduction-band bottom.", "Another form of this crystal is 1 meV per atom lower, so this one may be unstable to a distortion that this supercell can't hold."]}, "run_times": {"this_property": ["Our DFT code, r²SCAN single point (12 atoms, 75 k-points): 4 s on 4 vCPUs (AMD EPYC).", "Our DFT code, HSE06 single point with band energies (12 atoms, 32 k-points, bands at 2 k-points): 31 s on 16 vCPUs (Intel Xeon).", "Our DFT code, r²SCAN single point with band energies (12 atoms, 108 k-points, bands at 4 k-points): 9 s on 4 vCPUs (Intel Xeon).", "Our DFT code, r²SCAN DFPT Γ-point phonons, permittivity and Born charges with their ground state (12 atoms, 75 k-points, 75-point k-mesh for the density and further k-points of its own for the field's response): 18 s on 16 vCPUs (AMD EPYC).", "pydefect, finite-size charge corrections, 37 runs: 1 to 3 s each on 4 vCPUs (AMD EPYC), summing to 76 s.", "Its runs, timed or not, include those on the perfect crystal, and any on an element, but not those behind its hull of competing phases."]}}